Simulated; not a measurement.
{"formula": "Li4CePu3S8", "space_group": "R-3m", "property": "electric field gradients and quadrupole couplings", "method": {"name": "r²SCAN", "program": "dft", "known_error": "In our tests on 74 crystals, none a known magnet or with a U, 83 quadrupole couplings lay typically 10% from the measured ones, but small ones can be far off, and in four salts with nearly degenerate d orbitals Fe's Mössbauer splittings were mostly 1.6 to 3 times too large."}, "notes": ["The gradients are for atoms at rest. Vzz is the tensor's principal value of largest size. A coupling is the size of eQVzz/h, for the isotope's tabulated quadrupole moment Q (Stone, IAEA, INDC(NDS)-0833, 2021). A site's number counts its element's sites in the structure's order.", "Spin–orbit coupling is left out, which can move the gradients at and beside Ce and Pu. In our tests it moved some heavy elements' by next to nothing, and Bi's in Bi₂Se₃ by over half.", "The gradients are those of the magnetic state, whose order, uneven filling of the orbitals or slight distortion can give a site a gradient or an asymmetry that the structure's symmetry forbids. Where it makes a site's atoms differ, the largest is given. An NQR line leaves out the hyperfine field of that order, which would split it.", "The remaining notes are on the crystal's structure and ground state.", "r²SCAN leaves the 4f electron of trivalent Ce at the Fermi level, which can make an insulator a metal. A partly filled 4f shell has several states in r²SCAN, and a calculation can end in one that is up to 0.1 eV per atom above the lowest.", "A partly filled 5f shell has several states in r²SCAN, and a calculation can end in one that is up to 0.1 eV per atom above the lowest, with another gap and another ranking of the magnetic orders.", "r²SCAN puts the filled 5f levels of plutonium too high and the empty ones too low, so the real gap may be much wider than r²SCAN's.", "r²SCAN can choose the wrong magnetic order, or give one to a crystal that really has none."], "caution": "The crystal's structure or ground state is in some doubt; see the notes after the results.", "values": {"sites": {"Li1": {"Vzz_1e21_V_per_m2": 0.029, "asymmetry": 0.0, "Vzz_axis": "along c", "isotope": "7Li", "quadrupole_coupling_size_MHz": 0.028, "highest_NQR_line_MHz": 0.014}, "Li2": {"Vzz_1e21_V_per_m2": 0.027, "asymmetry": 0.2, "Vzz_axis": "along c", "isotope": "7Li", "quadrupole_coupling_size_MHz": 0.026, "highest_NQR_line_MHz": 0.013}, "Ce": {"Vzz_1e21_V_per_m2": null}, "Pu": {"Vzz_1e21_V_per_m2": null}, "S1": {"Vzz_1e21_V_per_m2": -0.47, "asymmetry": 0.0, "isotope": "33S", "quadrupole_coupling_size_MHz": 0.789, "highest_NQR_line_MHz": 0.395}, "S2": {"Vzz_1e21_V_per_m2": -0.61, "asymmetry": 0.5, "isotope": "33S", "quadrupole_coupling_size_MHz": 1.02, "highest_NQR_line_MHz": 0.532}}}, "structure": {"cell": {"a": 8.08, "c": 18.485}, "sites": [["Li", "3a", 0, 0, 0], ["Li", "9e", 0.5, 0, 0], ["Ce", "3b", 0, 0, 0.5], ["Pu", "9d", 0.5, 0, 0.5], ["S", "6c", 0, 0, 0.2498], ["S", "18h", 0.1652, 0.8348, 0.082]], "relaxed_in": "r²SCAN", "starting_structure": "a calculated one from the Alexandria database"}, "ground_state": {"method": "r²SCAN", "program": "dft", "energy_above_hull_meV_per_atom": 16, "magnetic_order": "antiferromagnetic"}, "notes_on_the_results": {"notes": ["In 10²¹ V/m², Vzz comes out as +4.54 (asymmetry 0.00) at Ce and +11.7 (asymmetry 0.45) at Pu. That isn't given as a value, since the f shell may be partly filled, and this calculation can't be relied on for which of its orbitals are filled.", "The remaining notes are on the crystal's structure and ground state.", "The ground state's moments on plutonium are the spins alone, without the orbital moments that spin–orbit coupling brings. The real moments on plutonium, and their order, may be quite different, or they may vanish."]}, "run_times": {"this_property": ["r²SCAN single point with electric field gradients (32 atoms, 64 k-points, spin-polarised): 2.8 min on 16 vCPUs (Intel Xeon)."]}}